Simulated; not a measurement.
{"formula": "MnSeO4", "space_group": "Cmcm", "property": "phonon spectrum", "method": {"name": "harmonic phonons by finite displacements in r²SCAN+U", "program": "The DFT code for the forces and phonopy 4.13 for the interpolation, with our own scripts for the force constants and sums", "known_error": "In our tests of r²SCAN on magnetic insulators, mostly with a U, the highest optical frequency at Γ, without any longitudinal shift, was typically 1% from the measured one and at worst 35% (17 crystals), and the entropy, which lacks the spins' part, up to 22% too low (4)."}, "notes": ["The force constants are from frozen waves at 6 distinct wavevectors, on a superlattice that is at least 10 Å across.", "The LO–TO splitting is from Born charges and ε∞ found by perturbation theory with PBEsol+U, on the crystal as relaxed in PBEsol+U, with a U of 3.9 eV on Mn, so the longitudinal modes and the highest frequency are less sure than the rest.", "The optical frequencies at Γ are without the shift of the longitudinal modes.", "The sums over the modes are given whether or not the crystal survives to each temperature, and leave out anharmonicity, thermal expansion and the spins' part.", "An instability between the calculated wavevectors could be missed, as could a weak one to a uniform strain.", "The Debye temperature is that of a Debye spectrum with the same mean frequency, and can lie far from the usual one, which rests on the sound waves.", "The dispersion's lines are in the reciprocal axes of the conventional cell, and run from Γ up to the wave that doubles the primitive cell. A point with * is interpolated, which is least sure for the lowest branches, and can make a real mode imaginary. At ζ = 0 the longitudinal modes have their shift for that direction.", "Wavevectors q are in the reciprocal axes of the conventional cell. After ≡ comes the shortest equivalent one.", "The remaining notes are on the crystal's structure and ground state.", "In our tests on oxides of divalent Mn or Ni, the gap in r²SCAN with a U was mostly too narrow, by up to 1.8 eV.", "r²SCAN+U can choose the wrong magnetic order, or give one to a crystal that really has none."], "values": {"has_imaginary_modes": false, "highest_frequency_cm-1": 945, "optical_frequencies_at_gamma_cm-1": [104, 110, 110, 129, 142, 153, 153, 171, 172, 191, 212, 241, 262, 281, 299, 333, 367, 367, 369, 371, 386, 389, 395, 448, 479, 765, 771, 787, 790, 874, 882, 896, 932], "highest_longitudinal_frequency_at_gamma_cm-1": 945, "frequencies_at_zone_boundary_cm-1": {"q = (1, 0, 0) ≡ (0, 1, 0)": [60, 62, 111, 115, 117, 117, 124, 132, 151, 154, 159, 189, 205, 209, 219, 234, 238, 284, 344, 348, 357, 384, 397, 398, 399, 420, 466, 474, 768, 778, 808, 810, 894, 900, 916, 924], "q = (1/2, 1/2, 0)": [65, 72, 94, 101, 120, 134, 135, 146, 170, 176, 180, 197, 206, 219, 222, 252, 257, 286, 344, 345, 366, 379, 384, 390, 393, 418, 440, 483, 775, 780, 800, 836, 883, 908, 908, 912], "q = (1, 0, 1/2) ≡ (0, 1, 1/2)": [70, 70, 103, 103, 126, 126, 142, 142, 156, 156, 176, 176, 199, 199, 212, 212, 262, 262, 360, 360, 363, 363, 394, 394, 405, 405, 474, 474, 773, 773, 808, 808, 905, 905, 912, 912], "q = (0, 0, 1/2)": [73, 73, 75, 75, 86, 86, 115, 115, 173, 173, 187, 187, 212, 212, 228, 228, 311, 311, 352, 352, 361, 361, 385, 385, 389, 389, 487, 487, 768, 768, 788, 788, 877, 877, 941, 941], "q = (1/2, 1/2, 1/2)": [84, 84, 92, 92, 128, 128, 156, 156, 170, 170, 184, 184, 214, 214, 219, 219, 276, 276, 345, 345, 373, 373, 388, 388, 396, 396, 470, 470, 777, 777, 817, 817, 884, 884, 920, 920]}, "dispersion_cm-1": {"(ζ, 0, 0)": {"ζ = 0": [0, 0, 0, 104, 110, 126, 129, 142, 153, 153, 171, 172, 212, 241, 262, 266, 281, 299, 333, 367, 369, 371, 383, 386, 389, 395, 448, 479, 765, 787, 790, 866, 874, 882, 896, 932], "ζ = 1/2*": [80, 83, 88, 108, 126, 131, 134, 151, 159, 177, 185, 205, 212, 218, 221, 242, 254, 280, 333, 355, 366, 380, 382, 391, 394, 416, 454, 472, 775, 785, 801, 843, 882, 900, 905, 914], "ζ = 1": [60, 62, 111, 115, 117, 117, 124, 132, 151, 154, 159, 189, 205, 209, 219, 234, 238, 284, 344, 348, 357, 384, 397, 398, 399, 420, 466, 474, 768, 778, 808, 810, 894, 900, 916, 924]}, "(0, ζ, 0)": {"ζ = 0": [0, 0, 0, 104, 110, 110, 129, 142, 153, 153, 171, 172, 191, 232, 241, 276, 281, 299, 333, 367, 368, 369, 371, 389, 395, 432, 448, 479, 765, 771, 787, 811, 874, 896, 932, 934], "ζ = 1/2*": [43, 55, 75, 111, 112, 117, 123, 143, 144, 153, 157, 184, 193, 226, 241, 250, 251, 294, 352, 356, 362, 362, 389, 395, 397, 428, 444, 488, 765, 776, 796, 812, 883, 898, 924, 929], "ζ = 1": [60, 62, 111, 115, 117, 117, 124, 132, 151, 154, 159, 189, 205, 209, 219, 234, 238, 284, 344, 348, 357, 384, 397, 398, 399, 420, 466, 474, 768, 778, 808, 810, 894, 900, 916, 924]}, "(0, 0, ζ)": {"ζ = 0": [0, 0, 0, 104, 110, 110, 136, 142, 153, 169, 171, 172, 191, 212, 241, 262, 281, 328, 333, 367, 367, 369, 371, 386, 389, 395, 479, 488, 765, 771, 787, 790, 874, 882, 932, 945], "ζ = 1/4*": [37, 38, 50, 101, 102, 109, 111, 131, 160, 168, 184, 186, 203, 206, 240, 241, 297, 321, 341, 360, 362, 368, 378, 387, 388, 393, 482, 488, 766, 770, 787, 789, 875, 880, 935, 944], "ζ = 1/2": [73, 73, 75, 75, 86, 86, 115, 115, 173, 173, 187, 187, 212, 212, 228, 228, 311, 311, 352, 352, 361, 361, 385, 385, 389, 389, 487, 487, 768, 768, 788, 788, 877, 877, 941, 941]}}, "density_of_states": {"bin_width_cm-1": 50, "percent_of_modes": [1, 9, 13, 12, 11, 5, 3, 18, 2, 5, 0, 0, 0, 0, 0, 7, 4, 5, 6]}, "mean_frequency_cm-1": 381, "mean_frequency_by_element_cm-1": {"Mn": 178, "Se": 337, "O": 443}, "debye_temperature_of_the_mean_frequency_K": 731, "widest_gap_cm-1": 275, "branch_groups": [{"branches": 26, "range_cm-1": [0, 432], "kinetic_energy_percent": {"O": 60, "Mn": 23, "Se": 17}}, {"branches": 2, "range_cm-1": [440, 489], "kinetic_energy_percent": {"O": 80, "Se": 16}}, {"branches": 4, "range_cm-1": [764, 866], "kinetic_energy_percent": {"O": 86, "Se": 14}}, {"branches": 4, "range_cm-1": [874, 945], "kinetic_energy_percent": {"O": 83, "Se": 17}}], "zero_point_energy_meV_per_atom": 70.9, "vibrational_free_energy_meV_per_atom": {"50 K": 71, "100 K": 69, "200 K": 58, "298 K": 41, "600 K": -49, "1000 K": -222}, "vibrational_entropy_J_per_K_mol_atoms": {"50 K": 1.6, "100 K": 5.7, "200 K": 14.0, "298 K": 20.7, "600 K": 35.3, "1000 K": 47.3}, "isochoric_heat_capacity_J_per_K_mol_atoms": {"50 K": 3.5, "100 K": 8.8, "200 K": 15.1, "298 K": 18.5, "600 K": 22.7, "1000 K": 24.0}, "isochoric_specific_heat_at_298_K_J_per_g_K": 0.561, "mean_on_site_force_constant_N_per_m": {"Mn": 127, "Se": 927, "O": 256}, "rms_displacement_along_one_axis_at_298_K_Å": {"Mn": 0.096, "Se": 0.08, "O": 0.106}, "rms_displacement_along_one_axis_at_0_K_Å": {"Mn": 0.047, "Se": 0.037, "O": 0.062}, "rms_displacement_by_axis_at_298_K_Å": {"Mn": {"a": 0.104, "b": 0.096, "c": 0.088}, "Se": {"a": 0.072, "b": 0.081, "c": 0.088}, "O": {"a": 0.105, "b": 0.108, "c": 0.105}}}, "structure": {"cell": {"a": 5.565, "b": 8.361, "c": 6.816}, "sites": [["Mn", "4a", 0, 0, 0], ["Se", "4c", 0, 0.3539, 0.25], ["O", "8f", 0, 0.2485, 0.0489], ["O", "8g", 0.2436, 0.4706, 0.25]], "relaxed_in": "r²SCAN+U (U = 1.7 eV on Mn)", "starting_structure": "a calculated one from the Materials Project"}, "ground_state": {"method": "r²SCAN+U", "program": "dft", "energy_above_hull_meV_per_atom": 60, "magnetic_order": "antiferromagnetic"}, "notes_on_the_results": {"notes": ["The zone's boundary is listed only where a wave doubles the cell. The softest mode there has 50% of its kinetic energy on Mn, 26% on Se and 24% on O, and moves the atoms mostly along a. Mn moves furthest.", "The forces are those of its calculated antiferromagnetic order at 0 K."]}, "run_times": {"this_property": ["r²SCAN+U single point (12 atoms, 128 k-points, spin-polarised): 20 s on 4 vCPUs (AMD EPYC).", "r²SCAN+U single point, 54 runs (spin-polarised): from 9 s (12 atoms, 128 k-points) to 32 s (24 atoms, 64 k-points) on 16 vCPUs (AMD EPYC), summing to 21 min.", "PBEsol+U single point, 2 runs (12 atoms, spin-polarised): 8 s (60 k-points) and 22 s (240 k-points) on 4 vCPUs (AMD EPYC).", "PBEsol+U relaxation (12 atoms, 60 k-points, spin-polarised, 6 steps): 13 s on 4 vCPUs (AMD EPYC).", "PBEsol+U single point with band energies, 2 runs (12 atoms, 240 k-points, spin-polarised): 10 s (bands at 31 k-points) and 15 s (bands at 117 k-points) on 16 vCPUs (AMD EPYC).", "PBEsol+U DFPT permittivity and Born charges with their ground state (12 atoms, 96 k-points, further k-points of its own for the field's response, spin-polarised): 34 s on 16 vCPUs (AMD EPYC).", "phonopy, phonon spectrum and thermal properties from given force constants (12 atoms): 2 s on 4 vCPUs (AMD EPYC).", "phonopy, phonon density of states from given force constants (12 atoms): 2 s on 4 vCPUs (AMD EPYC).", "phonopy, phonon dispersion from given force constants (12 atoms): 2 s on 4 vCPUs (AMD EPYC).", "Together these used 5.8 vCPU-hours."]}}